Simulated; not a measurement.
{"series": "Ions by the loss of X from ZnFX, in the gas", "what_changes": "the ligand X", "about": "These values are gathered from the members' own records, and the series may have further members that aren't given here. A pair of members is compared in the methods that have both. The methods disagree on it if two put it in opposite orders, each by more than any stated margin, and it's otherwise too close to tell if one is within that margin. Signs are counted likewise. A percentage is null where the mean size is within the margin. Agreement between methods doesn't show that they're right.", "quantities": [{"quantity": "the threshold at 0 K of dissociative attachment, with the electron on what is lost, in eV", "methods_and_checks": ["A threshold is the least energy that an electron has to bring for the parts at rest, with no barrier or resonance calculated, and a negative one means that the step gives out energy. Single points in PySCF, in a triple-zeta basis with diffuse functions (quadruple zeta for CCSD(T)), on ωB97X-D3(BJ) structures, with a shared spin–orbit shift and, unless the value is vertical, zero-point energy. A member may never have been made. Each ion has the lowest form that any start reached. Other isomers weren't searched for, and may lie lower. Thresholds of attachment aren't checked against measurements."], "members": [{"member": "e⁻ + ZnHF → ZnF + H⁻ (X = H)", "ωB97M-V": 2.73, "PBE0-D3(BJ)": 2.73, "r²SCAN-D4": 2.73, "B2GP-PLYP-D3(BJ)": 2.85, "CCSD(T)": 2.76}, {"member": "e⁻ + ZnMeF → ZnF + CH3⁻ (X = Me)", "ωB97M-V": 3.23, "PBE0-D3(BJ)": 3.23, "r²SCAN-D4": 3.2, "B2GP-PLYP-D3(BJ)": 3.23, "CCSD(T)": 3.29}, {"member": "e⁻ + ZnEtF → ZnF + C2H5⁻ (X = Et)", "ωB97M-V": 3.25, "PBE0-D3(BJ)": 3.27, "r²SCAN-D4": 3.23, "B2GP-PLYP-D3(BJ)": 3.28, "CCSD(T)": 3.36}, {"member": "e⁻ + ZnF2 → ZnF + F⁻ (X = F)", "ωB97M-V": 1.78, "PBE0-D3(BJ)": 1.74, "r²SCAN-D4": 1.79, "B2GP-PLYP-D3(BJ)": 1.73, "CCSD(T)": 1.91}, {"member": "e⁻ + ZnFCl → ZnF + Cl⁻ (X = Cl)", "ωB97M-V": 0.81, "PBE0-D3(BJ)": 0.79, "r²SCAN-D4": 0.78, "B2GP-PLYP-D3(BJ)": 0.78, "CCSD(T)": 0.92}, {"member": "e⁻ + ZnFBr → ZnF + Br⁻ (X = Br)", "ωB97M-V": 0.56, "PBE0-D3(BJ)": 0.54, "r²SCAN-D4": 0.52, "B2GP-PLYP-D3(BJ)": 0.55, "CCSD(T)": 0.66}, {"member": "e⁻ + ZnFI → ZnF + I⁻ (X = I)", "ωB97M-V": 0.26, "PBE0-D3(BJ)": 0.26, "r²SCAN-D4": 0.23, "B2GP-PLYP-D3(BJ)": 0.29, "CCSD(T)": 0.33}, {"member": "e⁻ + ZnF(NH2) → ZnF + NH2⁻ (X = NH2, amido)", "ωB97M-V": 2.85, "PBE0-D3(BJ)": 2.85, "r²SCAN-D4": 2.82, "B2GP-PLYP-D3(BJ)": 2.83, "CCSD(T)": 2.9}, {"member": "e⁻ + ZnF(OH) → ZnF + OH⁻ (X = OH, hydroxo)", "ωB97M-V": 2.41, "PBE0-D3(BJ)": 2.39, "r²SCAN-D4": 2.4, "B2GP-PLYP-D3(BJ)": 2.36, "CCSD(T)": 2.49}, {"member": "e⁻ + ZnF(acac) → ZnF + acac⁻ (X = acac, acetylacetonato)", "ωB97M-V": 1.36, "PBE0-D3(BJ)": 1.29, "r²SCAN-D4": 1.29, "B2GP-PLYP-D3(BJ)": 1.38}], "agreement": {"margin": 0.05, "all methods": {"on_each_member's_sign": {"agree": 10, "disagree": 0}, "on_each_pair's_order": {"agree": 43, "disagree": 0, "too_close_to_tell": 2}}, "PBE0-D3(BJ) against ωB97M-V": {"on_each_member's_sign": {"agree": 10, "disagree": 0}, "on_each_pair's_order": {"agree": 44, "disagree": 0, "too_close_to_tell": 1}, "mean_difference": -0.015, "mean_absolute_difference_as_percent_of_the_mean_size": 1.0, "mean_absolute_difference_in_changes_between_members_as_percent_of_their_mean_size": 2.1}, "r²SCAN-D4 against ωB97M-V": {"on_each_member's_sign": {"agree": 10, "disagree": 0}, "on_each_pair's_order": {"agree": 44, "disagree": 0, "too_close_to_tell": 1}, "mean_difference": -0.025, "mean_absolute_difference_as_percent_of_the_mean_size": 1.4, "mean_absolute_difference_in_changes_between_members_as_percent_of_their_mean_size": 1.9}, "B2GP-PLYP-D3(BJ) against ωB97M-V": {"on_each_member's_sign": {"agree": 10, "disagree": 0}, "on_each_pair's_order": {"agree": 43, "disagree": 0, "too_close_to_tell": 2}, "mean_difference": 0.004, "mean_absolute_difference_as_percent_of_the_mean_size": 1.9, "mean_absolute_difference_in_changes_between_members_as_percent_of_their_mean_size": 4.2}, "CCSD(T) against ωB97M-V": {"on_each_member's_sign": {"agree": 9, "disagree": 0}, "on_each_pair's_order": {"agree": 35, "disagree": 0, "too_close_to_tell": 1}, "mean_difference": 0.0822, "mean_absolute_difference_as_percent_of_the_mean_size": 4.1, "mean_absolute_difference_in_changes_between_members_as_percent_of_their_mean_size": 2.8}}}, {"quantity": "the threshold at 0 K of dissociative ionisation, in eV", "methods_and_checks": ["A threshold is the least energy that an electron has to bring for the parts at rest, with no barrier or resonance calculated, and a negative one means that the step gives out energy. Single points in PySCF, in a triple-zeta basis with diffuse functions (quadruple zeta for CCSD(T)), on ωB97X-D3(BJ) structures, with a shared spin–orbit shift and, unless the value is vertical, zero-point energy. A member may never have been made. Each ion has the lowest form that any start reached. Other isomers weren't searched for, and may lie lower. The check that follows covers only the members that are marked as within it. On 16 measured thresholds of dissociative ionisation (of halomethanes, three hydrides and three carbonyls), ωB97M-V is off by a mean of 0.25 eV (2.1%), which passes the limit of 3% that was set beforehand, as do its trends."], "members": [{"member": "e⁻ + ZnHF → ZnF⁺ + H + 2 e⁻ (X = H)", "ωB97M-V": 12.87, "PBE0-D3(BJ)": 12.82, "r²SCAN-D4": 13.07, "B2GP-PLYP-D3(BJ)": 12.79, "CCSD(T)": 12.82}, {"member": "e⁻ + ZnMeF → ZnF⁺ + CH3 + 2 e⁻ (X = Me)", "ωB97M-V": 12.67, "PBE0-D3(BJ)": 12.66, "r²SCAN-D4": 12.73, "B2GP-PLYP-D3(BJ)": 12.61, "CCSD(T)": 12.68}, {"member": "e⁻ + ZnEtF → ZnF⁺ + C2H5 + 2 e⁻ (X = Et)", "ωB97M-V": 12.39, "PBE0-D3(BJ)": 12.38, "r²SCAN-D4": 12.45, "B2GP-PLYP-D3(BJ)": 12.38, "CCSD(T)": 12.48}, {"member": "e⁻ + ZnF2 → ZnF⁺ + F + 2 e⁻ (X = F)", "ωB97M-V": 14.5, "PBE0-D3(BJ)": 14.46, "r²SCAN-D4": 14.74, "B2GP-PLYP-D3(BJ)": 14.52, "CCSD(T)": 14.59}, {"member": "e⁻ + ZnFCl → ZnF⁺ + Cl + 2 e⁻ (X = Cl)", "ωB97M-V": 13.78, "PBE0-D3(BJ)": 13.81, "r²SCAN-D4": 14.01, "B2GP-PLYP-D3(BJ)": 13.73, "CCSD(T)": 13.78}, {"member": "e⁻ + ZnFBr → ZnF⁺ + Br + 2 e⁻ (X = Br)", "ωB97M-V": 13.17, "PBE0-D3(BJ)": 13.31, "r²SCAN-D4": 13.51, "B2GP-PLYP-D3(BJ)": 13.22, "CCSD(T)": 13.25}, {"member": "e⁻ + ZnFI → ZnF⁺ + I + 2 e⁻ (X = I)", "ωB97M-V": 12.57, "PBE0-D3(BJ)": 12.73, "r²SCAN-D4": 12.89, "B2GP-PLYP-D3(BJ)": 12.64, "CCSD(T)": 12.61}, {"member": "e⁻ + ZnF(NH2) → ZnF⁺ + NH2 + 2 e⁻ (X = NH2, amido)", "ωB97M-V": 12.91, "PBE0-D3(BJ)": 12.89, "r²SCAN-D4": 13.01, "B2GP-PLYP-D3(BJ)": 12.91, "CCSD(T)": 12.96}, {"member": "e⁻ + ZnF(OH) → ZnF⁺ + OH + 2 e⁻ (X = OH, hydroxo)", "ωB97M-V": 13.5, "PBE0-D3(BJ)": 13.47, "r²SCAN-D4": 13.67, "B2GP-PLYP-D3(BJ)": 13.53, "CCSD(T)": 13.6}, {"member": "e⁻ + ZnF(acac) → ZnF⁺ + acac + 2 e⁻ (X = acac, acetylacetonato)", "ωB97M-V": 13.45, "PBE0-D3(BJ)": 13.48, "r²SCAN-D4": 13.66, "B2GP-PLYP-D3(BJ)": 13.62}], "agreement": {"margin": 0.05, "all methods": {"on_each_member's_sign": {"agree": 10, "disagree": 0}, "on_each_pair's_order": {"agree": 42, "disagree": 2, "too_close_to_tell": 1}}, "PBE0-D3(BJ) against ωB97M-V": {"on_each_member's_sign": {"agree": 10, "disagree": 0}, "on_each_pair's_order": {"agree": 42, "disagree": 1, "too_close_to_tell": 2}, "mean_difference": 0.02, "mean_absolute_difference_as_percent_of_the_mean_size": 0.4, "mean_absolute_difference_in_changes_between_members_as_percent_of_their_mean_size": 10.7}, "r²SCAN-D4 against ωB97M-V": {"on_each_member's_sign": {"agree": 10, "disagree": 0}, "on_each_pair's_order": {"agree": 42, "disagree": 1, "too_close_to_tell": 2}, "mean_difference": 0.193, "mean_absolute_difference_as_percent_of_the_mean_size": 1.5, "mean_absolute_difference_in_changes_between_members_as_percent_of_their_mean_size": 15.6}, "B2GP-PLYP-D3(BJ) against ωB97M-V": {"on_each_member's_sign": {"agree": 10, "disagree": 0}, "on_each_pair's_order": {"agree": 42, "disagree": 0, "too_close_to_tell": 3}, "mean_difference": 0.014, "mean_absolute_difference_as_percent_of_the_mean_size": 0.4, "mean_absolute_difference_in_changes_between_members_as_percent_of_their_mean_size": 11.3}, "CCSD(T) against ωB97M-V": {"on_each_member's_sign": {"agree": 9, "disagree": 0}, "on_each_pair's_order": {"agree": 35, "disagree": 0, "too_close_to_tell": 1}, "mean_difference": 0.0456, "mean_absolute_difference_as_percent_of_the_mean_size": 0.4, "mean_absolute_difference_in_changes_between_members_as_percent_of_their_mean_size": 7.6}}}, {"quantity": "the threshold at 0 K of dissociative attachment, with the electron on what remains, in eV", "methods_and_checks": ["A threshold is the least energy that an electron has to bring for the parts at rest, with no barrier or resonance calculated, and a negative one means that the step gives out energy. Single points in PySCF, in a triple-zeta basis with diffuse functions (quadruple zeta for CCSD(T)), on ωB97X-D3(BJ) structures, with a shared spin–orbit shift and, unless the value is vertical, zero-point energy. A member may never have been made. Each ion has the lowest form that any start reached. Other isomers weren't searched for, and may lie lower. Thresholds of attachment aren't checked against measurements."], "members": [{"member": "e⁻ + ZnHF → ZnF⁻ + H (X = H)", "ωB97M-V": 1.52, "PBE0-D3(BJ)": 1.44, "r²SCAN-D4": 1.53, "B2GP-PLYP-D3(BJ)": 1.45, "CCSD(T)": 1.53}, {"member": "e⁻ + ZnMeF → ZnF⁻ + CH3 (X = Me)", "ωB97M-V": 1.32, "PBE0-D3(BJ)": 1.28, "r²SCAN-D4": 1.19, "B2GP-PLYP-D3(BJ)": 1.28, "CCSD(T)": 1.4}, {"member": "e⁻ + ZnEtF → ZnF⁻ + C2H5 (X = Et)", "ωB97M-V": 1.04, "PBE0-D3(BJ)": 1.0, "r²SCAN-D4": 0.92, "B2GP-PLYP-D3(BJ)": 1.04, "CCSD(T)": 1.19}, {"member": "e⁻ + ZnF2 → ZnF⁻ + F (X = F)", "ωB97M-V": 3.15, "PBE0-D3(BJ)": 3.08, "r²SCAN-D4": 3.2, "B2GP-PLYP-D3(BJ)": 3.18, "CCSD(T)": 3.3}, {"member": "e⁻ + ZnFCl → ZnF⁻ + Cl (X = Cl)", "ωB97M-V": 2.42, "PBE0-D3(BJ)": 2.43, "r²SCAN-D4": 2.47, "B2GP-PLYP-D3(BJ)": 2.39, "CCSD(T)": 2.5}, {"member": "e⁻ + ZnFBr → ZnF⁻ + Br (X = Br)", "ωB97M-V": 1.82, "PBE0-D3(BJ)": 1.93, "r²SCAN-D4": 1.97, "B2GP-PLYP-D3(BJ)": 1.88, "CCSD(T)": 1.97}, {"member": "e⁻ + ZnFI → ZnF⁻ + I (X = I)", "ωB97M-V": 1.22, "PBE0-D3(BJ)": 1.35, "r²SCAN-D4": 1.35, "B2GP-PLYP-D3(BJ)": 1.31, "CCSD(T)": 1.33}, {"member": "e⁻ + ZnF(NH2) → ZnF⁻ + NH2 (X = NH2, amido)", "ωB97M-V": 1.56, "PBE0-D3(BJ)": 1.51, "r²SCAN-D4": 1.47, "B2GP-PLYP-D3(BJ)": 1.57, "CCSD(T)": 1.68}, {"member": "e⁻ + ZnF(OH) → ZnF⁻ + OH (X = OH, hydroxo)", "ωB97M-V": 2.14, "PBE0-D3(BJ)": 2.09, "r²SCAN-D4": 2.14, "B2GP-PLYP-D3(BJ)": 2.2, "CCSD(T)": 2.32}, {"member": "e⁻ + ZnF(acac) → ZnF⁻ + acac (X = acac, acetylacetonato)", "ωB97M-V": 2.1, "PBE0-D3(BJ)": 2.1, "r²SCAN-D4": 2.12, "B2GP-PLYP-D3(BJ)": 2.28}], "agreement": {"margin": 0.05, "all methods": {"on_each_member's_sign": {"agree": 10, "disagree": 0}, "on_each_pair's_order": {"agree": 42, "disagree": 2, "too_close_to_tell": 1}}, "PBE0-D3(BJ) against ωB97M-V": {"on_each_member's_sign": {"agree": 10, "disagree": 0}, "on_each_pair's_order": {"agree": 42, "disagree": 1, "too_close_to_tell": 2}, "mean_difference": -0.008, "mean_absolute_difference_as_percent_of_the_mean_size": 3.2, "mean_absolute_difference_in_changes_between_members_as_percent_of_their_mean_size": 10.7}, "r²SCAN-D4 against ωB97M-V": {"on_each_member's_sign": {"agree": 10, "disagree": 0}, "on_each_pair's_order": {"agree": 42, "disagree": 1, "too_close_to_tell": 2}, "mean_difference": 0.007, "mean_absolute_difference_as_percent_of_the_mean_size": 4.1, "mean_absolute_difference_in_changes_between_members_as_percent_of_their_mean_size": 15.3}, "B2GP-PLYP-D3(BJ) against ωB97M-V": {"on_each_member's_sign": {"agree": 10, "disagree": 0}, "on_each_pair's_order": {"agree": 42, "disagree": 0, "too_close_to_tell": 3}, "mean_difference": 0.029, "mean_absolute_difference_as_percent_of_the_mean_size": 3.1, "mean_absolute_difference_in_changes_between_members_as_percent_of_their_mean_size": 11.4}, "CCSD(T) against ωB97M-V": {"on_each_member's_sign": {"agree": 9, "disagree": 0}, "on_each_pair's_order": {"agree": 35, "disagree": 0, "too_close_to_tell": 1}, "mean_difference": 0.114, "mean_absolute_difference_as_percent_of_the_mean_size": 6.4, "mean_absolute_difference_in_changes_between_members_as_percent_of_their_mean_size": 7.7}}}]}